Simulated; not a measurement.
{"material": "amorphous SiO₂/largely crystalline HfO₂ with an oxide layer of Sn, at 3.6×10¹⁴ cations/cm²", "family": "thinner and thicker dipole layers between amorphous silica and largely crystalline hafnia", "design": {"dopant": "Sn", "codopant": null, "share": 50, "cations": 4}, "added_cations_1e14_per_cm2": {"Sn": 3.63}, "method": "Learned potentials made this structure. NEP89 quenched the two films, and PET-MAD relaxed them, and then, with every mass set to 25 u, melted the middle of the stack at 5000 K, held it at 3200 K for 4.5 ps, cooled it to 1400 K in 9 ps and then to 100 K, and relaxed it. r²SCAN at 500 eV (PAW, Γ point, dipole correction) then relaxed it for up to 12 steps, towards 0.12 eV/Å. Atoms tagged 0 stayed where the potentials put them, and those tagged 2 moved as one body. The undoped stacks' and crystalline oxides' values were calculated beforehand in the DFT code, with the same PAW files. A threshold shift is the vacuum step of a blank, which is the same stack with a layer of HfO₂, less this stack's. The blank's layer has as many cations as this one. What HSE06 adds to the blank is taken from a blank with eight. No cell was tested for whether bonds still join the silica to the hafnia.", "check_against_measurements": "At this dose the method failed its check. With La, Al and Y, mean shifts from the blank were 0.165 V off, where predicting no shift gives 0.166, though the three came out in the measured order. From the stack with no layer, which wasn't the check's zero, they were 0.05 V off. The measured values were interpolated or scaled from other doses, and the other elements and quantities are unchecked at this one. No measured shift was compared for Sn.", "limits": "There is no silicon channel, gate metal or fixed charge, and the layer was put at the interface by hand. The potentials have no explicit long-range electrostatics. PET-MAD's energies favour large dipoles more than r²SCAN's do, so it probably exaggerates differences between layers. The slab's free faces can set its gap. The melt's height is fixed by an assumed volume for each oxide, which the added thickness mostly repeats.", "note": "This is one small glass. Its step scatters from glass to glass by 0.6 to 1.2 V, depending on the layer, so only the mean of many is a prediction. A state's shares are as the DFT code divides it among the atoms, and another division would give other shares.", "zero_of_the_shifts": "The blank only adds HfO₂ to HfO₂, which should shift nothing, yet its vacuum step lies 0.21 ± 0.05 V from that of the stack with no layer, for an unknown cause. So the zero of these shifts is unsure by about that much, and those from the blank were mostly more negative than the measured ones. This layer's mean shift is negative from the blank and positive from the stack with no layer, so the calculation doesn't show which way it moves a threshold.", "threshold_shift_of_all_cells_V": {"mean": -0.082, "standard_error": 0.066, "cells": 118, "mean_from_the_stack_with_no_layer": 0.111}, "r2SCAN": {"vacuum_step_hafnia_less_silica_eV": -1.823, "slab_gap_eV": 3.522, "highest_filled_state_shares": {"Si": 0.01, "O": 0.95, "Hf": 0.02, "Sn": 0.01}, "lowest_empty_state_shares": {"Si": 0.05, "O": 0.58, "Hf": 0.05, "Sn": 0.32}, "threshold_shift_V": -0.15, "largest_force_left_eV_per_angstrom": 0.753, "dopants": {"Sn": {"effective_coordination_number": 4.86, "oxygen_bond_angstrom": 2.018, "share_of_its_oxygens_on_Si": 0.32, "share_of_its_oxygens_on_Hf": 0.74}}, "Si_O_Si_bridges": 44, "oxygens_on_one_Si": 9, "O_O_bonds": 0}, "structure_from_the_learned_potentials": {"cell_angstrom": [10.5, 10.5, 28.0], "elements": "Si O O O O O Si Si Si O O Si O O O O Si O Si O O Si Si O O O Si O O Si O O Si Si O Si O Si O O Si Si Si O O O O O Si O O O O O O O O O Si O O O Si O Si O Si O O O Si O Hf Hf Hf O O O O O O O O O O O O Hf Hf Hf O O Hf Hf Hf O Hf Hf O Hf Hf O O O O O Hf O O O Hf Hf O Hf O O O Hf O Hf O O O O O O O O Hf O O O O O O Hf Hf Hf O Hf O O O O O O O O O O Sn Sn Sn O O Sn", "tags": "111000101110100101011000000101000111100011001001010100101011011010010101222211222112211111121122212121211122111121112212211112222212212122211122111111111111", "positions_angstrom": [[0.362, 4.671, 10.344], [9.388, 5.096, 9.735], [5.103, 0.844, 10.15], [1.648, 9.165, 5.604], [3.771, 7.743, 5.226], [7.476, 1.032, 5.867], [1.152, 3.247, 15.222], [8.667, 5.42, 8.28], [7.628, 0.345, 11.783], [6.443, 4.657, 18.745], [6.088, 3.736, 10.785], [5.131, 8.196, 6.013], [1.031, 1.128, 12.468], [7.151, 5.95, 8.161], [3.136, 3.356, 7.17], [4.795, 2.065, 14.176], [9.757, 3.975, 6.258], [7.748, 2.723, 16.719], [4.71, 3.02, 7.142], [6.345, 1.085, 12.451], [1.627, 4.329, 9.332], [0.182, 9.459, 6.22], [2.316, 7.725, 5.923], [6.136, 0.165, 7.89], [9.752, 8.157, 5.883], [8.655, 4.036, 7.447], [6.038, 0.501, 6.33], [3.888, 10.487, 12.732], [9.465, 2.635, 5.453], [2.507, 6.764, 11.158], [4.958, 1.707, 6.204], [1.26, 6.576, 5.503], [10.224, 6.617, 6.068], [3.446, 8.927, 13.035], [4.148, 2.456, 11.646], [5.11, 2.486, 10.284], [10.232, 0.741, 14.75], [5.891, 5.716, 7.172], [1.317, 1.88, 8.471], [0.708, 3.971, 6.975], [6.194, 10.37, 9.458], [4.756, 1.345, 12.735], [0.189, 0.71, 8.63], [9.818, 6.382, 7.639], [9.472, 8.691, 14.515], [0.458, 9.828, 7.796], [9.933, 0.17, 5.504], [7.429, 9.238, 12.143], [9.016, 1.282, 6.221], [2.018, 1.955, 14.723], [6.062, 6.858, 5.998], [10.456, 0.624, 10.202], [9.345, 1.273, 7.841], [4.539, 5.926, 8.063], [3.27, 7.42, 9.856], [2.402, 7.455, 7.533], [7.579, 0.38, 10.141], [9.585, 5.311, 5.33], [10.36, 1.636, 11.485], [3.497, 5.565, 11.608], [4.741, 8.423, 7.584], [4.882, 8.233, 12.432], [1.163, 0.725, 14.026], [5.104, 2.772, 8.686], [6.233, 8.265, 11.547], [5.697, 9.625, 5.507], [1.774, 3.389, 8.04], [1.032, 6.01, 11.05], [5.662, 4.224, 6.572], [3.198, 7.012, 19.155], [3.788, 7.325, 8.34], [5.952, 8.85, 10.023], [4.486, 4.532, 22.334], [7.986, 9.785, 22.352], [6.235, 1.868, 21.237], [7.986, 0.753, 20.96], [4.596, 5.203, 16.472], [4.175, 7.607, 16.873], [6.237, 8.491, 22.721], [4.487, 3.28, 20.749], [7.989, 8.534, 20.767], [3.62, 8.13, 14.51], [2.155, 1.662, 19.004], [6.233, 5.68, 22.766], [6.232, 0.434, 22.773], [0.489, 3.019, 16.695], [6.265, 2.005, 18.985], [8.918, 4.085, 15.67], [2.861, 6.014, 17.559], [4.632, 8.649, 18.612], [6.558, 7.821, 14.875], [4.486, 0.752, 20.952], [9.463, 9.973, 16.038], [1.052, 3.331, 18.599], [4.485, 9.787, 22.349], [0.985, 0.754, 20.953], [0.985, 4.534, 22.339], [8.005, 3.402, 18.592], [4.488, 8.532, 20.765], [4.91, 3.554, 18.612], [7.984, 4.532, 22.337], [9.789, 2.328, 19.13], [2.736, 0.437, 22.77], [8.605, 7.923, 16.862], [1.542, 7.464, 16.754], [9.552, 9.973, 18.329], [2.737, 7.122, 21.246], [9.732, 3.24, 22.712], [3.025, 4.133, 18.451], [8.929, 1.221, 12.172], [6.07, 0.824, 17.084], [7.985, 8.634, 18.694], [9.739, 8.493, 22.722], [10.233, 6.6, 17.426], [9.528, 7.291, 19.177], [7.589, 0.07, 16.132], [7.986, 6.008, 20.954], [9.735, 1.871, 21.241], [1.02, 5.358, 18.239], [9.737, 7.124, 21.247], [2.737, 5.681, 22.767], [9.945, 5.955, 15.536], [2.362, 4.358, 15.378], [6.276, 7.469, 19.119], [9.047, 4.821, 17.634], [2.737, 3.241, 22.705], [0.981, 3.28, 20.755], [9.737, 0.436, 22.774], [2.736, 1.87, 21.235], [7.985, 3.281, 20.752], [4.42, 10.148, 16.744], [9.735, 5.681, 22.767], [0.987, 6.005, 20.953], [2.359, 8.055, 12.16], [0.986, 8.531, 20.765], [5.018, 6.781, 15.133], [0.986, 9.787, 22.348], [6.236, 7.123, 21.245], [6.234, 3.239, 22.706], [1.1, 10.379, 18.824], [2.78, 9.486, 18.719], [4.949, 5.086, 13.868], [4.487, 6.006, 20.948], [2.736, 8.493, 22.719], [6.647, 6.675, 11.526], [2.028, 9.835, 14.221], [0.059, 3.237, 11.129], [6.317, 9.914, 18.525], [4.842, 2.537, 16.829], [1.08, 10.196, 16.807], [4.225, 3.603, 15.22], [8.397, 7.126, 14.894], [5.375, 5.197, 11.897], [10.352, 3.581, 14.339], [7.593, 5.264, 14.784], [2.69, 9.154, 16.13]]}, "structure_after_r2SCAN": {"cell_angstrom": [10.5, 10.5, 28.0], "elements": "Si O O O O O Si Si Si O O Si O O O O Si O Si O O Si Si O O O Si O O Si O O Si Si O Si O Si O O Si Si Si O O O O O Si O O O O O O O O O Si O O O Si O Si O Si O O O Si O Hf Hf Hf O O O O O O O O O O O O Hf Hf Hf O O Hf Hf Hf O Hf Hf O Hf Hf O O O O O Hf O O O Hf Hf O Hf O O O Hf O Hf O O O O O O O O Hf O O O O O O Hf Hf Hf O Hf O O O O O O O O O O Sn Sn Sn O O Sn", "tags": "111000101110100101011000000101000111100011001001010100101011011010010101222211222112211111121122212121211122111121112212211112222212212122211122111111111111", "positions_angstrom": [[0.415, 4.711, 10.342], [9.435, 5.139, 9.732], [5.21, 0.891, 10.165], [1.648, 9.165, 5.604], [3.771, 7.743, 5.226], [7.476, 1.032, 5.867], [1.804, 3.171, 15.194], [8.667, 5.42, 8.28], [7.78, 0.349, 11.736], [7.127, 4.649, 18.744], [6.238, 3.757, 10.68], [5.131, 8.196, 6.013], [1.22, 1.277, 12.362], [7.151, 5.95, 8.161], [3.136, 3.356, 7.17], [5.152, 2.1, 14.215], [9.757, 3.975, 6.258], [8.469, 2.62, 16.839], [4.71, 3.02, 7.142], [6.566, 1.181, 12.388], [1.653, 4.349, 9.316], [0.182, 9.459, 6.22], [2.316, 7.725, 5.923], [6.136, 0.165, 7.89], [9.752, 8.157, 5.883], [8.655, 4.036, 7.447], [6.038, 0.501, 6.33], [4.231, 10.474, 12.734], [9.465, 2.635, 5.453], [2.65, 6.722, 11.201], [4.958, 1.707, 6.204], [1.26, 6.576, 5.503], [10.224, 6.617, 6.068], [3.537, 9.034, 13.148], [4.344, 2.506, 11.706], [5.212, 2.517, 10.281], [10.576, 0.77, 14.717], [5.891, 5.716, 7.172], [1.317, 1.88, 8.471], [0.708, 3.971, 6.975], [6.246, 10.379, 9.467], [4.998, 1.396, 12.77], [0.189, 0.71, 8.63], [9.818, 6.382, 7.639], [9.982, 8.586, 14.552], [0.458, 9.828, 7.796], [9.933, 0.17, 5.504], [7.552, 9.27, 12.154], [9.016, 1.282, 6.221], [2.449, 1.808, 14.609], [6.062, 6.858, 5.998], [10.513, 0.616, 10.2], [9.345, 1.273, 7.841], [4.539, 5.926, 8.063], [3.305, 7.417, 9.865], [2.402, 7.455, 7.533], [7.679, 0.336, 10.096], [9.585, 5.311, 5.33], [10.471, 1.676, 11.448], [3.669, 5.513, 11.574], [4.741, 8.423, 7.584], [5.124, 8.114, 12.692], [1.444, 0.747, 13.868], [5.104, 2.772, 8.686], [6.354, 8.284, 11.604], [5.697, 9.625, 5.507], [1.774, 3.389, 8.04], [1.151, 5.993, 11.101], [5.662, 4.224, 6.572], [3.941, 7.043, 19.214], [3.788, 7.325, 8.34], [5.932, 8.906, 10.126], [5.193, 4.57, 22.4], [8.693, 9.823, 22.418], [6.942, 1.906, 21.304], [8.693, 0.791, 21.026], [5.14, 5.445, 16.284], [4.814, 7.747, 16.899], [6.944, 8.528, 22.788], [5.194, 3.317, 20.816], [8.696, 8.572, 20.833], [3.942, 8.464, 14.694], [2.876, 1.71, 19.068], [6.94, 5.718, 22.833], [6.939, 0.472, 22.84], [1.196, 3.019, 16.721], [6.946, 2.016, 19.08], [9.618, 4.016, 15.741], [3.544, 6.092, 17.605], [5.362, 8.689, 18.696], [7.111, 7.744, 14.873], [5.193, 0.79, 21.018], [10.084, 9.903, 16.01], [1.766, 3.366, 18.618], [5.192, 9.825, 22.415], [1.692, 0.791, 21.019], [1.692, 4.572, 22.406], [8.713, 3.375, 18.669], [5.195, 8.57, 20.832], [5.605, 3.55, 18.697], [8.691, 4.57, 22.404], [10.528, 2.294, 19.195], [3.442, 0.474, 22.836], [9.221, 7.864, 16.949], [2.155, 7.506, 16.893], [10.243, 9.975, 18.43], [3.444, 7.16, 21.313], [10.439, 3.278, 22.779], [3.751, 4.162, 18.37], [9.086, 1.196, 12.164], [6.795, 0.882, 17.174], [8.672, 8.666, 18.754], [10.446, 8.531, 22.789], [10.893, 6.568, 17.516], [10.216, 7.313, 19.251], [8.229, -0.047, 16.254], [8.693, 6.046, 21.02], [10.442, 1.909, 21.308], [1.734, 5.384, 18.342], [10.444, 7.162, 21.314], [3.444, 5.719, 22.833], [10.562, 5.926, 15.635], [3.026, 4.237, 15.317], [6.951, 7.493, 19.177], [9.791, 4.743, 17.747], [3.444, 3.279, 22.771], [1.688, 3.318, 20.822], [10.444, 0.474, 22.84], [3.443, 1.908, 21.302], [8.692, 3.319, 20.818], [5.114, 10.298, 16.89], [10.442, 5.719, 22.834], [1.694, 6.043, 21.02], [2.636, 7.961, 12.259], [1.693, 8.569, 20.832], [5.413, 7.014, 14.9], [1.692, 9.825, 22.414], [6.943, 7.161, 21.312], [6.941, 3.276, 22.773], [1.707, 10.46, 18.891], [3.378, 9.491, 18.675], [5.498, 5.181, 13.776], [5.194, 6.044, 21.015], [3.443, 8.531, 22.786], [6.805, 6.722, 11.407], [2.146, 9.802, 13.902], [0.073, 3.274, 11.093], [7.021, 9.957, 18.646], [5.66, 2.698, 16.829], [1.686, 10.3, 16.815], [4.946, 3.738, 15.227], [8.94, 7.017, 15.019], [5.576, 5.232, 11.781], [10.978, 3.57, 14.37], [8.24, 5.129, 14.895], [3.351, 9.256, 16.472]]}, "run_times": ["melt and quench of 2 cells with the learned potential PET-MAD, 64 runs (156 atoms): 2,024 to 5,084 s each on 4 vCPUs (AMD EPYC, Intel Xeon).", "r²SCAN relaxation, 128 runs (156 atoms): 91 to 918 s each on 16 vCPUs (AMD EPYC, Intel Xeon).", "HSE06 single point, 4 runs (156 atoms): 401 to 711 s each on 16 vCPUs (AMD EPYC, Intel Xeon)."]}